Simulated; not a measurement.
{"formula": "Zr2Pt2GaBi", "space_group": "I-42d", "property": "second-order optical susceptibility", "method": {"name": "r²SCAN perturbation theory to third order, for the electrons at low frequency with the ions held", "program": "The DFT code, with our own scripts for the figures over directions", "known_error": "In our tests on CdTe, ZnGeP₂, GaAs and ZnO, whose gaps in r²SCAN are under 1.5 eV, the largest entries were 1.2, 1.2, 1.35 and 3.2 times those measured with infrared light (ZnO's by Zu et al., arXiv:2304.14532), and a smaller entry was far rougher."}, "notes": ["The response has local fields but no excitons, and keeps r²SCAN's own gap, which is about 1.1 eV on its k-mesh, though a mesh can miss the band edges.", "d is half of χ⁽²⁾, in Voigt's notation with x, y and z along a, b and c. Symmetry, and Kleinman's at low frequency, gives the entries that aren't listed, and all change sign in the inverted crystal.", "A powder's d is Kurtz and Perry's root mean square over orientations, which ignores phase matching. The largest d is a size, without its sign.", "A direction in square brackets is a lattice vector's.", "If spin–orbit coupling, which this response leaves out, makes the real gap narrower than r²SCAN's is without it, the electrons' response is probably larger, and if it closes or inverts the gap these values don't hold.", "The tests that give the known error had no compound of Bi.", "The remaining notes are on the crystal's structure and ground state.", "In an intermetallic compound, boride, carbide or silicide of a transition metal, the gap in r²SCAN can be too wide as well as too narrow.", "With spin–orbit coupling a gap in r²SCAN is usually too narrow, so it needn't be nearer the real one than the gap without."], "values": {"powder_d_pm_per_V": 137, "largest_d_with_pump_and_harmonic_polarised_alike_pm_per_V": 188, "light_polarised_for_that_d": "along [221]", "d_pm_per_V": {"d14": 162}, "refractive_indices_for_light_polarised": {"across c": 4.204, "along c": 4.215}, "miller_ratio_pm_per_V": 0.029}, "structure": {"cell": {"a": 6.359, "c": 12.672}, "sites": [["Zr", "8c", 0, 0, 0.2442], ["Pt", "8d", 0.2343, 0.25, 0.125], ["Ga", "4a", 0, 0, 0], ["Bi", "4b", 0, 0, 0.5]], "relaxed_in": "r²SCAN", "starting_structure": "a calculated one from the Open Quantum Materials Database"}, "ground_state": {"method": "r²SCAN", "program": "dft", "energy_above_hull_meV_per_atom": 0, "magnetic_order": "none"}, "notes_on_the_results": {"notes": ["Miller's ratio is the powder's d over the cube of the mean linear susceptibility. The run bounds its own numerical error at 0.03 pm/V in an entry of d."]}, "run_times": {"this_property": ["r²SCAN DFPT Raman tensors and χ⁽²⁾ with their ground state (12 atoms, 4×4×4 k-mesh, 7×7×7 k-mesh for the density and further k-points of its own for the field's response): 4.2 min on 16 vCPUs (Intel Xeon)."]}}